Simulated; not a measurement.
{"material": "Sn on β-Ga₂O₃(001)", "family": "contacts to zinc oxide and gallium oxide", "design": {"semiconductor": "beta-Ga2O3", "face": "(001)", "contact": "Sn"}, "name": "Sn on β-Ga₂O₃(001)", "semiconductor": "beta-Ga2O3", "semiconductor_face": "(001)", "contact": "Sn", "contact_structure": "white tin", "contact_space_group": "I4_1/amd", "spin": "none, so any magnetic order is left out", "terminating_element": null, "segregated_element": null, "method": "Periodic cells of alternating semiconductor and contact, each with two interfaces and its own orientation of the contact, which takes the strain. The learned potential PET-MAD chose each cell's endings and arrangement. The DFT code then relaxed all but the semiconductor's middle in r²SCAN (PAW, 480 eV). A barrier joins r²SCAN's Fermi level to the bulk's HSE06 band edges through the electrostatic potential in that middle. It and the interface energy are means of the cell's two interfaces. The interface energy is against the bulk semiconductor and the strained contact, whose strain energy is the learned potential's, at the chemical potentials given, which are in the middle of any range that is left free, and against the pure element for any added atoms. That with no reservoir has each cell at the potentials that favour it least, of those that the two crystals allow. A relaxation has settled once its forces are under 0.12 eV/Å and the next step promises under 0.03 eV, or once they are under 0.35 eV/Å and two steps have gained under 0.03 eV.", "check_against_measurements": {"summary": "This method failed its comparison with measurements on such contacts. Against published electron barriers of 28 contacts on ZnO and β-Ga₂O₃, it was 0.57 eV off (root mean square), and 0.28 eV too low on average. The difference between two contacts was 0.75 eV off, which is worse than the 0.25 eV of predicting none, as it makes barriers vary with the metal far more than measured ones do. Compounds and interface energies are unchecked. That comparison came before the search was made to favour stoichiometric faces, and a rerun of most of its cases was still worse than predicting none. The calculated gaps of ZnO and β-Ga₂O₃ are only 2.50 and 4.19 eV, against a measured 3.35 (as quoted in Allen's thesis, University of Canterbury, 2008) and 4.88 (as quoted by Mock et al., Physical Review B 96, 245205, 2017), so hole barriers are probably too low. So these values are this method's, and aren't known to be a real contact's.", "properties": {}}, "notes": ["every interface is clean and at 0 K; the search lets the outer 3 to 4 Å of each crystal mix, which for a reactive metal can take up most or all of the contact, as that may be only 11 Å thick", "the search is short and can miss the lowest arrangement, and the barriers have no image lowering or band bending", "the k-mesh is shifted to leave out the zone's centre, so states at a band's very edge aren't sampled; a negative barrier means that the Fermi level lies in the band, and its size is rough", "in choosing the cells, any more or less O than a stoichiometric face has was priced at whichever end of the semiconductor's range of chemical potentials favours it least"], "caution": "Some of these results are doubtful; see the notes after them.", "electron_barrier_eV": 1.11, "hole_barrier_eV": 3.07, "hse06_band_gap_eV": 4.19, "interface_energy_J_per_m2": 0.96, "interface_energy_with_no_reservoir_J_per_m2": 0.96, "values_are": "means over the cells", "cells_without_a_result": 0, "barrier_standard_error_eV": 0.14, "barrier_standard_error_is": "from the 0.27 eV by which such a contact's cells usually scatter", "chemical_potentials_against_the_elements_eV": {"Ga": -2.61, "O": -1.74, "Sn": 0.0}, "cells": [{"contact_face": "(100)", "contact_strains_percent": [0.8, -1.5], "area_angstrom2": 74.5, "formula": "Ga64O96Sn40", "electron_barrier_eV": 1.1, "hole_barrier_eV": 3.08, "interface_energy_J_per_m2": 0.92, "k_mesh": [4, 2, 1], "largest_force_eV_per_angstrom": 0.084, "relaxation_settled": true, "thickest_mixed_layer_angstrom": 0.0, "contact_atoms": 40, "contact_atoms_over_3.6_angstrom_from_the_semiconductors": 24, "structure_from_the_learned_potential": {"lattice_angstrom": [[-1.519, 6.128, 0.0], [-12.153, 0.0, 0.0], [3.205, 2.533, 37.563]], "species": ["Sn", "Sn", "Sn", "Sn", "Sn", "Sn", "Sn", "Sn", "Sn", "Sn", "Sn", "Sn", "Sn", "Sn", "Sn", "Sn", "O", "O", "O", "O", "Ga", "Ga", "Ga", "Ga", "O", "O", "O", "O", "Ga", "Ga", "Ga", "Ga", "O", "O", "O", "O", "O", "O", "O", "O", "Ga", "Ga", "Ga", "Ga", "O", "O", "O", "O", "Ga", "Ga", "Ga", "Ga", "O", "O", "O", "O", "O", "O", "O", "O", "Ga", "Ga", "Ga", "Ga", "O", "O", "O", "O", "Ga", "Ga", "Ga", "Ga", "O", "O", "O", "O", "O", "O", "O", "O", "Ga", "Ga", "Ga", "Ga", "O", "O", "O", "O", "Ga", "Ga", "Ga", "Ga", "O", "O", "O", "O", "O", "O", "O", "O", "Ga", "Ga", "Ga", "Ga", "O", "O", "O", "O", "Ga", "Ga", "Ga", "Ga", "O", "O", "O", "O", "O", "O", "O", "O", "Ga", "Ga", "Ga", "Ga", "O", "O", "O", "O", "Ga", "Ga", "Ga", "Ga", "O", "O", "O", "O", "O", "O", "O", "O", "Ga", "Ga", "Ga", "Ga", "O", "O", "O", "O", "Ga", "Ga", "Ga", "Ga", "O", "O", "O", "O", "O", "O", "O", "O", "Ga", "Ga", "Ga", "Ga", "O", "O", "O", "O", "Ga", "Ga", "Ga", "Ga", "O", "O", "O", "O", "Sn", "Sn", "Sn", "Sn", "Sn", "Sn", "Sn", "Sn", "Sn", "Sn", "Sn", "Sn", "Sn", "Sn", "Sn", "Sn", "Sn", "Sn", "Sn", "Sn", "Sn", "Sn", "Sn", "Sn"], "cartesian_positions_angstrom": [[-2.12, 5.584, -16.125], [-4.109, 1.468, -16.101], [-6.986, 0.765, -16.035], [-9.892, 0.175, -16.028], [-4.855, 4.508, -15.775], [-7.736, 3.824, -15.827], [-1.372, 2.542, -15.632], [-10.635, 3.246, -15.777], [-4.565, 3.613, -12.906], [-1.548, 3.789, -12.886], [-7.595, 3.696, -12.852], [-10.646, 3.824, -12.849], [-7.604, 0.457, -12.698], [-10.652, 0.536, -12.69], [-1.528, 0.438, -12.685], [-4.556, 0.421, -12.696], [-10.634, 0.126, -10.668], [-7.591, 0.135, -10.662], [-1.519, 0.123, -10.654], [-4.556, 0.136, -10.657], [-1.521, 3.38, -10.196], [-4.563, 3.4, -10.193], [-10.639, 3.385, -10.182], [-7.602, 3.388, -10.174], [-12.156, 2.366, -9.895], [-6.078, 2.378, -9.891], [-3.046, 2.375, -9.9], [-9.12, 2.369, -9.889], [-9.114, 0.464, -9.494], [-12.151, 0.462, -9.489], [-6.076, 0.473, -9.49], [-3.041, 0.473, -9.485], [-1.518, 4.686, -8.848], [-4.561, 4.695, -8.842], [-10.634, 4.692, -8.842], [-7.598, 4.695, -8.838], [-10.635, 0.62, -8.108], [-1.52, 0.621, -8.107], [-4.559, 0.624, -8.104], [-7.596, 0.624, -8.106], [-3.039, 4.845, -7.419], [-12.154, 4.844, -7.418], [-6.078, 4.848, -7.414], [-9.116, 4.849, -7.414], [-3.038, 2.936, -7.123], [-6.078, 2.939, -7.119], [-12.152, 2.936, -7.121], [-9.115, 2.938, -7.12], [-10.633, 1.952, -6.792], [-1.519, 1.954, -6.792], [-4.559, 1.957, -6.791], [-7.596, 1.955, -6.79], [-1.52, 5.205, -6.272], [-10.636, 5.209, -6.27], [-7.597, 5.211, -6.269], [-4.557, 5.207, -6.27], [-10.634, 1.478, -5.031], [-7.596, 1.478, -5.03], [-4.558, 1.479, -5.03], [-1.52, 1.478, -5.031], [-1.519, 4.751, -4.484], [-10.634, 4.751, -4.484], [-7.596, 4.751, -4.484], [-4.557, 4.751, -4.484], [-12.153, 3.757, -4.196], [-9.115, 3.757, -4.196], [-6.076, 3.757, -4.196], [-3.038, 3.757, -4.196], [-12.153, 1.848, -3.866], [-9.115, 1.848, -3.866], [-6.076, 1.848, -3.866], [-3.038, 1.848, -3.866], [-1.519, 6.085, -3.178], [-10.634, 6.085, -3.178], [-7.596, 6.085, -3.178], [-4.557, 6.085, -3.178], [-10.634, 2.013, -2.462], [-7.596, 2.013, -2.462], [-4.557, 2.013, -2.462], [-1.519, 2.013, -2.462], [-10.634, 0.123, -1.775], [-7.596, 0.123, -1.775], [-4.557, 0.123, -1.775], [-1.519, 0.123, -1.775], [-12.153, 4.341, -1.445], [-9.115, 4.341, -1.445], [-6.076, 4.341, -1.445], [-3.038, 4.341, -1.445], [-10.634, 3.348, -1.156], [-7.596, 3.348, -1.156], [-4.557, 3.348, -1.156], [-1.519, 3.348, -1.156], [-12.153, 0.476, -0.616], [-9.115, 0.476, -0.616], [-6.076, 0.476, -0.616], [-3.038, 0.476, -0.616], [-10.634, 2.88, 0.616], [-7.596, 2.88, 0.616], [-4.557, 2.88, 0.616], [-1.519, 2.88, 0.616], [-12.153, 0.008, 1.156], [-9.115, 0.008, 1.156], [-6.076, 0.008, 1.156], [-3.038, 0.008, 1.156], [-12.153, 5.143, 1.445], [-9.115, 5.143, 1.445], [-6.076, 5.143, 1.445], [-3.038, 5.143, 1.445], [-12.153, 3.233, 1.775], [-9.115, 3.233, 1.775], [-6.076, 3.233, 1.775], [-3.038, 3.233, 1.775], [-12.153, 1.343, 2.462], [-9.115, 1.343, 2.462], [-6.076, 1.343, 2.462], [-3.038, 1.343, 2.462], [-10.634, 3.399, 3.178], [-7.596, 3.399, 3.178], [-4.557, 3.399, 3.178], [-1.519, 3.399, 3.178], [-10.634, 1.509, 3.866], [-7.596, 1.509, 3.866], [-4.557, 1.509, 3.866], [-1.519, 1.509, 3.866], [-12.153, 5.727, 4.196], [-9.115, 5.727, 4.196], [-6.076, 5.727, 4.196], [-3.038, 5.727, 4.196], [-10.634, 4.734, 4.484], [-7.596, 4.734, 4.484], [-4.557, 4.734, 4.484], [-1.519, 4.734, 4.484], [-12.153, 1.879, 5.03], [-9.114, 1.879, 5.03], [-6.076, 1.879, 5.03], [-3.038, 1.879, 5.032], [-10.635, 4.278, 6.27], [-7.595, 4.276, 6.269], [-4.556, 4.278, 6.271], [-1.52, 4.28, 6.272], [-9.112, 1.399, 6.789], [-6.075, 1.401, 6.79], [-12.152, 1.402, 6.79], [-3.038, 1.404, 6.793], [-10.632, 0.419, 7.118], [-4.556, 0.418, 7.119], [-7.594, 0.416, 7.115], [-1.519, 0.42, 7.119], [-6.076, 4.636, 7.415], [-9.114, 4.635, 7.413], [-3.039, 4.641, 7.419], [-12.154, 4.639, 7.417], [-9.114, 2.733, 8.101], [-12.152, 2.735, 8.103], [-6.075, 2.733, 8.105], [-3.039, 2.738, 8.106], [-7.594, 4.789, 8.84], [-4.559, 4.792, 8.847], [-10.633, 4.789, 8.84], [-1.522, 4.798, 8.849], [-10.635, 2.884, 9.483], [-7.598, 2.884, 9.488], [-1.524, 2.892, 9.486], [-4.56, 2.891, 9.494], [-4.55, 0.986, 9.892], [-7.592, 0.979, 9.887], [-1.519, 0.989, 9.896], [-10.628, 0.981, 9.892], [-7.588, 6.098, 10.173], [-4.552, 6.096, 10.192], [-10.629, 6.09, 10.182], [-1.518, 6.106, 10.197], [-9.119, 3.216, 10.655], [-6.084, 3.219, 10.663], [-12.156, 3.233, 10.651], [-3.039, 3.23, 10.667], [-9.12, 2.92, 12.689], [-12.146, 2.928, 12.68], [-3.019, 2.783, 12.679], [-6.076, 2.854, 12.69], [-4.527, 5.604, 12.859], [-7.579, 5.751, 12.847], [-1.478, 5.7, 12.885], [-10.615, 5.84, 12.886], [-3.018, 0.25, 15.765], [-12.271, 0.927, 15.599], [-7.434, 5.767, 15.826], [-10.319, 5.098, 15.786], [-6.652, 2.716, 16.043], [-3.76, 3.312, 16.046], [-9.529, 2.009, 16.072], [-13.052, 4.014, 16.118], [-13.508, 5.796, 18.759], [-12.721, 2.646, 18.784], [-6.252, 1.021, 18.793], [-7.008, 4.098, 18.799], [-9.874, 3.357, 18.761], [-9.09, 0.218, 18.798], [-4.201, 5.028, 18.759], [-3.444, 1.945, 18.776]]}, "structure_relaxed_in_r2scan": {"lattice_angstrom": [[-1.519, 6.128, 0.0], [-12.153, 0.0, 0.0], [3.119, 2.721, 37.43]], "species": ["Sn", "Sn", "Sn", "Sn", "Sn", "Sn", "Sn", "Sn", "Sn", "Sn", "Sn", "Sn", "Sn", "Sn", "Sn", "Sn", "O", "O", "O", "O", "Ga", "Ga", "Ga", "Ga", "O", "O", "O", "O", "Ga", "Ga", "Ga", "Ga", "O", "O", "O", "O", "O", "O", "O", "O", "Ga", "Ga", "Ga", "Ga", "O", "O", "O", "O", "Ga", "Ga", "Ga", "Ga", "O", "O", "O", "O", "O", "O", "O", "O", "Ga", "Ga", "Ga", "Ga", "O", "O", "O", "O", "Ga", "Ga", "Ga", "Ga", "O", "O", "O", "O", "O", "O", "O", "O", "Ga", "Ga", "Ga", "Ga", "O", "O", "O", "O", "Ga", "Ga", "Ga", "Ga", "O", "O", "O", "O", "O", "O", "O", "O", "Ga", "Ga", "Ga", "Ga", "O", "O", "O", "O", "Ga", "Ga", "Ga", "Ga", "O", "O", "O", "O", "O", "O", "O", "O", "Ga", "Ga", "Ga", "Ga", "O", "O", "O", "O", "Ga", "Ga", "Ga", "Ga", "O", "O", "O", "O", "O", "O", "O", "O", "Ga", "Ga", "Ga", "Ga", "O", "O", "O", "O", "Ga", "Ga", "Ga", "Ga", "O", "O", "O", "O", "O", "O", "O", "O", "Ga", "Ga", "Ga", "Ga", "O", "O", "O", "O", "Ga", "Ga", "Ga", "Ga", "O", "O", "O", "O", "Sn", "Sn", "Sn", "Sn", "Sn", "Sn", "Sn", "Sn", "Sn", "Sn", "Sn", "Sn", "Sn", "Sn", "Sn", "Sn", "Sn", "Sn", "Sn", "Sn", "Sn", "Sn", "Sn", "Sn"], "cartesian_positions_angstrom": [[-2.177, 5.577, -15.958], [-4.069, 1.266, -16.002], [-7.015, 0.739, -16.023], [-9.894, 0.08, -16.007], [-4.829, 4.26, -15.819], [-7.745, 3.781, -15.864], [-1.381, 2.566, -15.728], [-10.616, 3.143, -15.812], [-4.58, 3.772, -12.884], [-1.548, 3.789, -12.931], [-7.579, 3.82, -12.868], [-10.622, 3.885, -12.896], [-7.628, 0.495, -12.676], [-10.67, 0.495, -12.696], [-1.555, 0.465, -12.681], [-4.588, 0.477, -12.685], [-10.634, 0.144, -10.652], [-7.594, 0.16, -10.635], [-1.517, 0.14, -10.639], [-4.557, 0.167, -10.638], [-1.518, 3.4, -10.218], [-4.56, 3.402, -10.192], [-10.634, 3.406, -10.212], [-7.603, 3.408, -10.191], [-12.151, 2.387, -9.883], [-6.081, 2.394, -9.864], [-3.038, 2.39, -9.873], [-9.12, 2.388, -9.869], [-9.118, 0.482, -9.485], [-12.15, 0.48, -9.488], [-6.077, 0.488, -9.478], [-3.036, 0.485, -9.482], [-1.516, 4.697, -8.833], [-4.559, 4.703, -8.824], [-10.633, 4.702, -8.829], [-7.595, 4.706, -8.819], [-10.635, 0.632, -8.094], [-1.516, 0.634, -8.092], [-4.556, 0.638, -8.088], [-7.598, 0.636, -8.087], [-3.036, 4.859, -7.428], [-12.153, 4.855, -7.431], [-6.076, 4.863, -7.422], [-9.116, 4.862, -7.424], [-3.038, 2.954, -7.09], [-6.077, 2.957, -7.086], [-12.152, 2.95, -7.093], [-9.115, 2.955, -7.088], [-10.633, 1.967, -6.794], [-1.519, 1.968, -6.793], [-4.558, 1.972, -6.79], [-7.596, 1.971, -6.79], [-1.518, 5.209, -6.262], [-10.636, 5.21, -6.26], [-7.596, 5.213, -6.258], [-4.555, 5.212, -6.259], [-10.634, 1.496, -5.022], [-7.596, 1.496, -5.02], [-4.557, 1.496, -5.02], [-1.519, 1.496, -5.021], [-1.519, 4.751, -4.484], [-10.634, 4.751, -4.484], [-7.596, 4.751, -4.484], [-4.557, 4.751, -4.484], [-12.153, 3.757, -4.196], [-9.115, 3.757, -4.196], [-6.076, 3.757, -4.196], [-3.038, 3.757, -4.196], [-12.153, 1.848, -3.866], [-9.115, 1.848, -3.866], [-6.076, 1.848, -3.866], [-3.038, 1.848, -3.866], [-1.519, 6.085, -3.178], [-10.634, 6.085, -3.178], [-7.596, 6.085, -3.178], [-4.557, 6.085, -3.178], [-10.634, 2.013, -2.462], [-7.596, 2.013, -2.462], [-4.557, 2.013, -2.462], [-1.519, 2.013, -2.462], [-10.634, 0.123, -1.775], [-7.596, 0.123, -1.775], [-4.557, 0.123, -1.775], [-1.519, 0.123, -1.775], [-12.153, 4.341, -1.445], [-9.115, 4.341, -1.445], [-6.076, 4.341, -1.445], [-3.038, 4.341, -1.445], [-10.634, 3.348, -1.156], [-7.596, 3.348, -1.156], [-4.557, 3.348, -1.156], [-1.519, 3.348, -1.156], [-12.153, 0.476, -0.616], [-9.115, 0.476, -0.616], [-6.076, 0.476, -0.616], [-3.038, 0.476, -0.616], [-10.634, 2.88, 0.616], [-7.596, 2.88, 0.616], [-4.557, 2.88, 0.616], [-1.519, 2.88, 0.616], [-12.153, 0.008, 1.156], [-9.115, 0.008, 1.156], [-6.076, 0.008, 1.156], [-3.038, 0.008, 1.156], [-12.153, 5.143, 1.445], [-9.115, 5.143, 1.445], [-6.076, 5.143, 1.445], [-3.038, 5.143, 1.445], [-12.153, 3.233, 1.775], [-9.115, 3.233, 1.775], [-6.076, 3.233, 1.775], [-3.038, 3.233, 1.775], [-12.153, 1.343, 2.462], [-9.115, 1.343, 2.462], [-6.076, 1.343, 2.462], [-3.038, 1.343, 2.462], [-10.634, 3.399, 3.178], [-7.596, 3.399, 3.178], [-4.557, 3.399, 3.178], [-1.519, 3.399, 3.178], [-10.634, 1.509, 3.866], [-7.596, 1.509, 3.866], [-4.557, 1.509, 3.866], [-1.519, 1.509, 3.866], [-12.153, 5.727, 4.196], [-9.115, 5.727, 4.196], [-6.076, 5.727, 4.196], [-3.038, 5.727, 4.196], [-10.634, 4.734, 4.484], [-7.596, 4.734, 4.484], [-4.557, 4.734, 4.484], [-1.519, 4.734, 4.484], [-12.153, 1.861, 5.021], [-9.115, 1.861, 5.019], [-6.076, 1.861, 5.019], [-3.038, 1.862, 5.021], [-10.634, 4.274, 6.26], [-7.593, 4.272, 6.258], [-4.553, 4.276, 6.261], [-1.519, 4.278, 6.262], [-9.113, 1.387, 6.79], [-6.074, 1.388, 6.791], [-12.152, 1.39, 6.794], [-3.038, 1.392, 6.794], [-10.632, 0.405, 7.091], [-4.555, 0.404, 7.089], [-7.594, 0.402, 7.086], [-1.518, 0.408, 7.093], [-6.072, 4.625, 7.424], [-9.112, 4.624, 7.422], [-3.036, 4.632, 7.431], [-12.153, 4.628, 7.428], [-9.112, 2.722, 8.088], [-12.151, 2.725, 8.092], [-6.072, 2.723, 8.088], [-3.034, 2.726, 8.095], [-7.592, 4.781, 8.82], [-4.554, 4.786, 8.829], [-10.628, 4.784, 8.824], [-1.518, 4.791, 8.834], [-10.631, 2.875, 9.483], [-7.591, 2.872, 9.479], [-1.517, 2.88, 9.489], [-4.55, 2.877, 9.485], [-4.547, 0.972, 9.87], [-7.585, 0.966, 9.864], [-1.515, 0.974, 9.883], [-10.629, 0.97, 9.873], [-7.583, 6.08, 10.191], [-4.55, 6.082, 10.212], [-10.626, 6.086, 10.191], [-1.514, 6.088, 10.221], [-9.11, 3.194, 10.64], [-6.072, 3.2, 10.635], [-12.149, 3.221, 10.639], [-3.033, 3.216, 10.654], [-9.077, 2.883, 12.687], [-12.111, 2.901, 12.682], [-2.995, 2.869, 12.698], [-6.035, 2.874, 12.677], [-4.557, 5.615, 12.899], [-7.601, 5.666, 12.868], [-1.478, 5.701, 12.936], [-10.601, 5.722, 12.884], [-3.036, 0.239, 15.814], [-12.273, 0.827, 15.731], [-7.427, 5.73, 15.862], [-10.346, 5.262, 15.82], [-6.636, 2.644, 16.027], [-3.757, 3.302, 16.002], [-9.586, 2.13, 15.998], [-12.998, 3.947, 15.968], [-13.539, 5.887, 18.68], [-12.788, 2.745, 18.721], [-6.318, 1.049, 18.736], [-7.044, 4.2, 18.703], [-9.889, 3.338, 18.712], [-9.139, 0.193, 18.755], [-4.21, 5.046, 18.696], [-3.483, 1.897, 18.728]]}}, {"contact_face": "(100)", "contact_strains_percent": [3.3, -3.8], "area_angstrom2": 74.5, "formula": "Ga64O96Sn40", "electron_barrier_eV": 1.1, "hole_barrier_eV": 3.09, "interface_energy_J_per_m2": 0.91, "k_mesh": [4, 2, 1], "largest_force_eV_per_angstrom": 0.096, "relaxation_settled": true, "thickest_mixed_layer_angstrom": 0.0, "contact_atoms": 40, "contact_atoms_over_3.6_angstrom_from_the_semiconductors": 24, "structure_from_the_learned_potential": {"lattice_angstrom": [[-6.077, 0.0, 0.0], [0.0, -12.256, 0.0], [1.508, -3.226, 37.68]], "species": ["Sn", "Sn", "Sn", "Sn", "Sn", "Sn", "Sn", "Sn", "Sn", "Sn", "Sn", "Sn", "Sn", "Sn", "Sn", "Sn", "O", "O", "O", "O", "Ga", "Ga", "Ga", "Ga", "O", "O", "O", "O", "Ga", "Ga", "Ga", "Ga", "O", "O", "O", "O", "O", "O", "O", "O", "Ga", "Ga", "Ga", "Ga", "O", "O", "O", "O", "Ga", "Ga", "Ga", "Ga", "O", "O", "O", "O", "O", "O", "O", "O", "Ga", "Ga", "Ga", "Ga", "O", "O", "O", "O", "Ga", "Ga", "Ga", "Ga", "O", "O", "O", "O", "O", "O", "O", "O", "Ga", "Ga", "Ga", "Ga", "O", "O", "O", "O", "Ga", "Ga", "Ga", "Ga", "O", "O", "O", "O", "O", "O", "O", "O", "Ga", "Ga", "Ga", "Ga", "O", "O", "O", "O", "Ga", "Ga", "Ga", "Ga", "O", "O", "O", "O", "O", "O", "O", "O", "Ga", "Ga", "Ga", "Ga", "O", "O", "O", "O", "Ga", "Ga", "Ga", "Ga", "O", "O", "O", "O", "O", "O", "O", "O", "Ga", "Ga", "Ga", "Ga", "O", "O", "O", "O", "Ga", "Ga", "Ga", "Ga", "O", "O", "O", "O", "O", "O", "O", "O", "Ga", "Ga", "Ga", "Ga", "O", "O", "O", "O", "Ga", "Ga", "Ga", "Ga", "O", "O", "O", "O", "Sn", "Sn", "Sn", "Sn", "Sn", "Sn", "Sn", "Sn", "Sn", "Sn", "Sn", "Sn", "Sn", "Sn", "Sn", "Sn", "Sn", "Sn", "Sn", "Sn", "Sn", "Sn", "Sn", "Sn"], "cartesian_positions_angstrom": [[-5.365, -5.852, -16.085], [-5.249, -11.981, -16.086], [-2.327, -5.851, -16.085], [-2.211, -11.98, -16.086], [-5.526, -2.781, -15.785], [-5.091, -8.907, -15.785], [-2.488, -2.78, -15.785], [-2.053, -8.906, -15.785], [-5.985, -2.334, -12.855], [-4.634, -8.464, -12.855], [-2.947, -2.333, -12.854], [-1.596, -8.463, -12.854], [-4.53, -11.736, -12.692], [-0.028, -5.609, -12.692], [-1.492, -11.736, -12.692], [-3.066, -5.609, -12.692], [-6.071, -5.994, -10.664], [-4.566, -12.122, -10.666], [-1.528, -12.121, -10.664], [-3.033, -5.994, -10.666], [-6.052, -2.742, -10.183], [-4.583, -8.871, -10.182], [-3.014, -2.742, -10.183], [-1.545, -8.87, -10.182], [-1.496, -3.758, -9.894], [-3.062, -9.886, -9.893], [-4.534, -3.758, -9.894], [-0.024, -9.886, -9.893], [-3.047, -11.791, -9.492], [-1.515, -5.663, -9.492], [-0.008, -11.791, -9.492], [-4.552, -5.663, -9.492], [-3.037, -1.436, -8.843], [-1.523, -7.564, -8.843], [-6.076, -1.436, -8.843], [-4.562, -7.565, -8.843], [-4.56, -11.635, -8.106], [-6.075, -5.507, -8.108], [-1.522, -11.635, -8.108], [-3.037, -5.507, -8.107], [-1.521, -1.281, -7.414], [-4.559, -1.281, -7.415], [-3.039, -7.409, -7.415], [-6.077, -7.409, -7.414], [-1.522, -3.19, -7.12], [-4.56, -3.19, -7.12], [-3.037, -9.318, -7.12], [-6.075, -9.318, -7.12], [-4.556, -10.302, -6.79], [-0.003, -4.174, -6.791], [-1.518, -10.302, -6.791], [-3.041, -4.174, -6.79], [-4.557, -7.046, -6.27], [-3.04, -0.919, -6.27], [-1.519, -7.046, -6.27], [-0.001, -0.919, -6.27], [-4.557, -10.777, -5.03], [-3.039, -4.649, -5.03], [-1.519, -10.777, -5.03], [-0.001, -4.649, -5.03], [-4.557, -7.505, -4.484], [-3.038, -1.377, -4.484], [-1.519, -7.505, -4.484], [0.0, -1.377, -4.484], [-4.557, -2.371, -4.196], [-3.038, -8.498, -4.196], [-1.519, -2.371, -4.196], [0.0, -8.498, -4.196], [-4.557, -4.28, -3.866], [-3.038, -10.408, -3.866], [-1.519, -4.28, -3.866], [0.0, -10.408, -3.866], [-4.557, -6.171, -3.178], [-3.038, -0.043, -3.178], [-1.519, -6.171, -3.178], [0.0, -0.043, -3.178], [-4.557, -10.242, -2.462], [-3.038, -4.115, -2.462], [-1.519, -10.242, -2.462], [0.0, -4.115, -2.462], [-4.557, -12.133, -1.775], [-3.038, -6.005, -1.775], [-1.519, -12.133, -1.775], [0.0, -6.005, -1.775], [-4.557, -1.787, -1.445], [-3.038, -7.915, -1.445], [-1.519, -1.787, -1.445], [0.0, -7.915, -1.445], [-4.557, -8.908, -1.156], [-3.038, -2.78, -1.156], [-1.519, -8.908, -1.156], [0.0, -2.78, -1.156], [-4.557, -5.652, -0.616], [-3.038, -11.78, -0.616], [-1.519, -5.652, -0.616], [0.0, -11.78, -0.616], [-4.557, -9.376, 0.616], [-3.038, -3.248, 0.616], [-1.519, -9.376, 0.616], [0.0, -3.248, 0.616], [-4.557, -6.119, 1.156], [-3.038, -12.247, 1.156], [-1.519, -6.119, 1.156], [0.0, -12.247, 1.156], [-4.557, -0.985, 1.445], [-3.038, -7.113, 1.445], [-1.519, -0.985, 1.445], [0.0, -7.113, 1.445], [-4.557, -2.894, 1.775], [-3.038, -9.022, 1.775], [-1.519, -2.894, 1.775], [0.0, -9.022, 1.775], [-4.557, -4.785, 2.462], [-3.038, -10.913, 2.462], [-1.519, -4.785, 2.462], [0.0, -10.913, 2.462], [-4.557, -8.857, 3.178], [-3.038, -2.729, 3.178], [-1.519, -8.857, 3.178], [0.0, -2.729, 3.178], [-4.557, -10.747, 3.866], [-3.038, -4.619, 3.866], [-1.519, -10.747, 3.866], [0.0, -4.619, 3.866], [-4.557, -0.401, 4.196], [-3.038, -6.529, 4.196], [-1.519, -0.401, 4.196], [0.0, -6.529, 4.196], [-4.557, -7.522, 4.484], [-3.038, -1.394, 4.484], [-1.519, -7.522, 4.484], [0.0, -1.394, 4.484], [-4.557, -4.249, 5.03], [-3.038, -10.377, 5.03], [-1.519, -4.249, 5.03], [0.001, -10.378, 5.03], [-4.557, -7.979, 6.271], [-3.038, -1.852, 6.27], [-1.52, -7.98, 6.271], [0.001, -1.852, 6.271], [-3.035, -10.854, 6.79], [-6.073, -10.854, 6.79], [-4.558, -4.726, 6.79], [-1.52, -4.726, 6.79], [-1.516, -11.838, 7.118], [-4.554, -11.838, 7.118], [-0.001, -5.71, 7.119], [-3.039, -5.71, 7.118], [-4.556, -1.491, 7.415], [-1.518, -1.49, 7.414], [-0.001, -7.619, 7.414], [-3.039, -7.618, 7.415], [-3.04, -9.52, 8.105], [-4.555, -3.392, 8.105], [-1.517, -3.391, 8.105], [-0.002, -9.52, 8.105], [-0.004, -1.336, 8.844], [-4.556, -7.464, 8.844], [-1.516, -7.463, 8.845], [-3.041, -1.336, 8.845], [-6.07, -3.238, 9.49], [-1.527, -9.365, 9.49], [-3.032, -3.238, 9.49], [-4.565, -9.366, 9.49], [-6.051, -5.143, 9.889], [-3.013, -5.142, 9.89], [-4.581, -11.271, 9.89], [-1.543, -11.27, 9.889], [-3.064, -0.028, 10.183], [-4.532, -6.156, 10.183], [-1.494, -6.155, 10.184], [-0.026, -0.028, 10.183], [-1.512, -2.905, 10.663], [-4.55, -2.906, 10.663], [-0.008, -9.033, 10.664], [-3.046, -9.034, 10.664], [-1.543, -3.298, 12.685], [-4.581, -3.299, 12.686], [-6.05, -9.428, 12.685], [-3.012, -9.428, 12.685], [-3.119, -0.442, 12.854], [-4.462, -6.574, 12.854], [-1.424, -6.573, 12.854], [-0.08, -0.442, 12.854], [-3.572, -12.224, 15.786], [-4.004, -6.097, 15.783], [-0.965, -6.096, 15.783], [-0.534, 0.033, 15.786], [-3.851, -3.025, 16.094], [-3.736, -9.151, 16.093], [-0.813, -3.024, 16.094], [-0.697, -9.15, 16.093], [-0.708, -10.635, 18.844], [-0.701, -1.418, 18.838], [-0.804, -4.508, 18.844], [-0.812, -7.544, 18.838], [-3.739, -1.417, 18.838], [-3.842, -4.507, 18.844], [-3.851, -7.544, 18.837], [-3.747, -10.634, 18.844]]}, "structure_relaxed_in_r2scan": {"lattice_angstrom": [[-6.077, 0.0, 0.0], [0.0, -12.256, 0.0], [1.52, -2.979, 37.247]], "species": ["Sn", "Sn", "Sn", "Sn", "Sn", "Sn", "Sn", "Sn", "Sn", "Sn", "Sn", "Sn", "Sn", "Sn", "Sn", "Sn", "O", "O", "O", "O", "Ga", "Ga", "Ga", "Ga", "O", "O", "O", "O", "Ga", "Ga", "Ga", "Ga", "O", "O", "O", "O", "O", "O", "O", "O", "Ga", "Ga", "Ga", "Ga", "O", "O", "O", "O", "Ga", "Ga", "Ga", "Ga", "O", "O", "O", "O", "O", "O", "O", "O", "Ga", "Ga", "Ga", "Ga", "O", "O", "O", "O", "Ga", "Ga", "Ga", "Ga", "O", "O", "O", "O", "O", "O", "O", "O", "Ga", "Ga", "Ga", "Ga", "O", "O", "O", "O", "Ga", "Ga", "Ga", "Ga", "O", "O", "O", "O", "O", "O", "O", "O", "Ga", "Ga", "Ga", "Ga", "O", "O", "O", "O", "Ga", "Ga", "Ga", "Ga", "O", "O", "O", "O", "O", "O", "O", "O", "Ga", "Ga", "Ga", "Ga", "O", "O", "O", "O", "Ga", "Ga", "Ga", "Ga", "O", "O", "O", "O", "O", "O", "O", "O", "Ga", "Ga", "Ga", "Ga", "O", "O", "O", "O", "Ga", "Ga", "Ga", "Ga", "O", "O", "O", "O", "O", "O", "O", "O", "Ga", "Ga", "Ga", "Ga", "O", "O", "O", "O", "Ga", "Ga", "Ga", "Ga", "O", "O", "O", "O", "Sn", "Sn", "Sn", "Sn", "Sn", "Sn", "Sn", "Sn", "Sn", "Sn", "Sn", "Sn", "Sn", "Sn", "Sn", "Sn", "Sn", "Sn", "Sn", "Sn", "Sn", "Sn", "Sn", "Sn"], "cartesian_positions_angstrom": [[-5.585, -5.818, -15.966], [-5.042, -11.947, -15.965], [-2.547, -5.817, -15.966], [-2.004, -11.946, -15.965], [-5.506, -2.842, -15.606], [-5.123, -8.971, -15.605], [-2.468, -2.842, -15.606], [-2.084, -8.971, -15.605], [-6.017, -2.202, -12.806], [-4.613, -8.328, -12.806], [-2.979, -2.201, -12.806], [-1.575, -8.328, -12.806], [-4.516, -11.747, -12.718], [-0.038, -5.618, -12.718], [-1.478, -11.747, -12.718], [-3.076, -5.618, -12.718], [-6.084, -5.973, -10.662], [-4.548, -12.101, -10.662], [-1.51, -12.101, -10.662], [-3.045, -5.973, -10.662], [-6.064, -2.747, -10.183], [-4.568, -8.874, -10.183], [-3.025, -2.746, -10.183], [-1.53, -8.875, -10.184], [-1.507, -3.753, -9.849], [-3.048, -9.88, -9.849], [-4.546, -3.752, -9.849], [-0.01, -9.881, -9.85], [-3.033, -11.788, -9.497], [-1.523, -5.66, -9.497], [0.006, -11.788, -9.497], [-4.561, -5.66, -9.497], [-3.034, -1.433, -8.824], [-1.522, -7.561, -8.824], [-6.072, -1.433, -8.824], [-4.56, -7.561, -8.824], [-4.557, -11.631, -8.096], [-6.075, -5.503, -8.096], [-1.52, -11.631, -8.096], [-3.037, -5.503, -8.096], [-1.518, -1.272, -7.423], [-4.556, -1.272, -7.423], [-3.039, -7.399, -7.424], [-6.077, -7.399, -7.424], [-1.519, -3.179, -7.086], [-4.557, -3.179, -7.086], [-3.038, -9.307, -7.087], [-6.076, -9.307, -7.086], [-4.557, -10.296, -6.796], [0.0, -4.168, -6.796], [-1.519, -10.296, -6.796], [-3.038, -4.168, -6.796], [-4.558, -7.045, -6.259], [-3.037, -0.917, -6.259], [-1.519, -7.045, -6.259], [0.001, -0.917, -6.259], [-4.557, -10.762, -5.021], [-3.038, -4.634, -5.021], [-1.519, -10.762, -5.021], [0.0, -4.634, -5.021], [-4.557, -7.505, -4.484], [-3.038, -1.377, -4.484], [-1.519, -7.505, -4.484], [0.0, -1.377, -4.484], [-4.557, -2.371, -4.196], [-3.038, -8.498, -4.196], [-1.519, -2.371, -4.196], [0.0, -8.498, -4.196], [-4.557, -4.28, -3.866], [-3.038, -10.408, -3.866], [-1.519, -4.28, -3.866], [0.0, -10.408, -3.866], [-4.557, -6.171, -3.178], [-3.038, -0.043, -3.178], [-1.519, -6.171, -3.178], [0.0, -0.043, -3.178], [-4.557, -10.242, -2.462], [-3.038, -4.115, -2.462], [-1.519, -10.242, -2.462], [0.0, -4.115, -2.462], [-4.557, -12.133, -1.775], [-3.038, -6.005, -1.775], [-1.519, -12.133, -1.775], [0.0, -6.005, -1.775], [-4.557, -1.787, -1.445], [-3.038, -7.915, -1.445], [-1.519, -1.787, -1.445], [0.0, -7.915, -1.445], [-4.557, -8.908, -1.156], [-3.038, -2.78, -1.156], [-1.519, -8.908, -1.156], [0.0, -2.78, -1.156], [-4.557, -5.652, -0.616], [-3.038, -11.78, -0.616], [-1.519, -5.652, -0.616], [0.0, -11.78, -0.616], [-4.557, -9.376, 0.616], [-3.038, -3.248, 0.616], [-1.519, -9.376, 0.616], [0.0, -3.248, 0.616], [-4.557, -6.119, 1.156], [-3.038, -12.247, 1.156], [-1.519, -6.119, 1.156], [0.0, -12.247, 1.156], [-4.557, -0.985, 1.445], [-3.038, -7.113, 1.445], [-1.519, -0.985, 1.445], [0.0, -7.113, 1.445], [-4.557, -2.894, 1.775], [-3.038, -9.022, 1.775], [-1.519, -2.894, 1.775], [0.0, -9.022, 1.775], [-4.557, -4.785, 2.462], [-3.038, -10.913, 2.462], [-1.519, -4.785, 2.462], [0.0, -10.913, 2.462], [-4.557, -8.857, 3.178], [-3.038, -2.729, 3.178], [-1.519, -8.857, 3.178], [0.0, -2.729, 3.178], [-4.557, -10.747, 3.866], [-3.038, -4.619, 3.866], [-1.519, -10.747, 3.866], [0.0, -4.619, 3.866], [-4.557, -0.401, 4.196], [-3.038, -6.529, 4.196], [-1.519, -0.401, 4.196], [0.0, -6.529, 4.196], [-4.557, -7.522, 4.484], [-3.038, -1.394, 4.484], [-1.519, -7.522, 4.484], [0.0, -1.394, 4.484], [-4.557, -4.266, 5.022], [-3.038, -10.394, 5.022], [-1.519, -4.266, 5.022], [0.0, -10.394, 5.022], [-4.556, -7.982, 6.26], [-3.038, -1.854, 6.26], [-1.518, -7.982, 6.26], [-0.0, -1.854, 6.26], [-3.038, -10.86, 6.797], [-6.076, -10.86, 6.797], [-4.557, -4.733, 6.797], [-1.518, -4.733, 6.797], [-1.519, -11.849, 7.088], [-4.557, -11.849, 7.088], [0.001, -5.722, 7.088], [-3.038, -5.722, 7.088], [-4.558, -1.501, 7.425], [-1.52, -1.501, 7.425], [0.002, -7.629, 7.425], [-3.037, -7.629, 7.425], [-3.038, -9.526, 8.098], [-4.556, -3.398, 8.098], [-1.517, -3.398, 8.098], [-0.0, -9.526, 8.098], [-0.002, -1.34, 8.827], [-4.553, -7.467, 8.828], [-1.515, -7.468, 8.827], [-3.041, -1.339, 8.827], [-6.08, -3.241, 9.5], [-1.513, -9.369, 9.5], [-3.042, -3.241, 9.5], [-4.552, -9.369, 9.5], [-6.065, -5.148, 9.853], [-3.027, -5.148, 9.853], [-4.566, -11.276, 9.852], [-1.528, -11.277, 9.852], [-3.048, -0.026, 10.187], [-4.545, -6.154, 10.187], [-1.506, -6.154, 10.187], [-0.01, -0.026, 10.187], [-1.526, -2.927, 10.665], [-4.564, -2.927, 10.665], [0.009, -9.055, 10.665], [-3.029, -9.054, 10.665], [-1.556, -3.276, 12.722], [-4.594, -3.276, 12.722], [-6.037, -9.405, 12.722], [-2.998, -9.404, 12.722], [-3.092, -0.568, 12.814], [-4.499, -6.696, 12.814], [-1.461, -6.696, 12.814], [-0.054, -0.567, 12.814], [-3.601, -12.216, 15.626], [-3.99, -6.085, 15.625], [-0.952, -6.085, 15.625], [-0.563, 0.04, 15.627], [-4.063, -3.11, 15.983], [-3.532, -9.24, 15.982], [-1.025, -3.11, 15.983], [-0.494, -9.24, 15.982], [-0.632, -10.622, 18.794], [-0.63, -1.327, 18.479], [-0.883, -4.495, 18.793], [-0.884, -7.455, 18.474], [-3.669, -1.326, 18.478], [-3.921, -4.494, 18.793], [-3.922, -7.454, 18.474], [-3.671, -10.622, 18.794]]}}, {"contact_face": "(100)", "contact_strains_percent": [5.4, -5.7], "area_angstrom2": 55.9, "formula": "Ga48O72Sn30", "electron_barrier_eV": 1.09, "hole_barrier_eV": 3.09, "interface_energy_J_per_m2": 0.89, "k_mesh": [4, 4, 1], "largest_force_eV_per_angstrom": 0.089, "relaxation_settled": true, "thickest_mixed_layer_angstrom": 0.0, "contact_atoms": 30, "contact_atoms_over_3.6_angstrom_from_the_semiconductors": 18, "structure_from_the_learned_potential": {"lattice_angstrom": [[-1.519, 6.128, 0.0], [-9.115, 0.0, 0.0], [-1.705, -1.543, 37.802]], "species": ["Sn", "Sn", "Sn", "Sn", "Sn", "Sn", "Sn", "Sn", "Sn", "Sn", "Sn", "Sn", "O", "O", "O", "Ga", "Ga", "Ga", "O", "O", "O", "Ga", "Ga", "Ga", "O", "O", "O", "O", "O", "O", "Ga", "Ga", "Ga", "O", "O", "O", "Ga", "Ga", "Ga", "O", "O", "O", "O", "O", "O", "Ga", "Ga", "Ga", "O", "O", "O", "Ga", "Ga", "Ga", "O", "O", "O", "O", "O", "O", "Ga", "Ga", "Ga", "O", "O", "O", "Ga", "Ga", "Ga", "O", "O", "O", "O", "O", "O", "Ga", "Ga", "Ga", "O", "O", "O", "Ga", "Ga", "Ga", "O", "O", "O", "O", "O", "O", "Ga", "Ga", "Ga", "O", "O", "O", "Ga", "Ga", "Ga", "O", "O", "O", "O", "O", "O", "Ga", "Ga", "Ga", "O", "O", "O", "Ga", "Ga", "Ga", "O", "O", "O", "O", "O", "O", "Ga", "Ga", "Ga", "O", "O", "O", "Ga", "Ga", "Ga", "O", "O", "O", "Sn", "Sn", "Sn", "Sn", "Sn", "Sn", "Sn", "Sn", "Sn", "Sn", "Sn", "Sn", "Sn", "Sn", "Sn", "Sn", "Sn", "Sn"], "cartesian_positions_angstrom": [[-6.971, 0.296, -16.177], [-7.672, 3.397, -15.813], [-2.359, 6.027, -15.949], [-4.015, 0.936, -15.898], [-4.717, 3.996, -15.859], [-1.565, 2.961, -15.837], [-1.559, 3.646, -12.895], [-7.62, 3.807, -12.856], [-4.562, 3.809, -12.854], [-4.574, 0.51, -12.694], [-7.614, 0.477, -12.696], [-1.524, 0.476, -12.681], [-7.596, 0.13, -10.666], [-4.557, 0.141, -10.664], [-1.514, 0.12, -10.654], [-7.601, 3.389, -10.189], [-1.523, 3.381, -10.186], [-4.564, 3.391, -10.181], [-3.045, 2.371, -9.895], [-6.082, 2.372, -9.897], [-9.117, 2.369, -9.891], [-6.077, 0.468, -9.493], [-3.041, 0.466, -9.49], [-9.114, 0.466, -9.487], [-1.519, 4.688, -8.844], [-7.597, 4.693, -8.843], [-4.56, 4.694, -8.838], [-4.56, 0.623, -8.104], [-1.521, 0.622, -8.106], [-7.596, 0.62, -8.108], [-9.116, 4.844, -7.418], [-6.078, 4.848, -7.416], [-3.04, 4.847, -7.414], [-3.039, 2.938, -7.119], [-6.078, 2.938, -7.118], [-9.115, 2.935, -7.118], [-7.596, 1.952, -6.791], [-4.559, 1.955, -6.79], [-1.52, 1.954, -6.79], [-1.519, 5.209, -6.27], [-7.597, 5.208, -6.27], [-4.558, 5.21, -6.269], [-7.596, 1.476, -5.03], [-4.558, 1.477, -5.029], [-1.519, 1.477, -5.03], [-1.519, 4.751, -4.484], [-7.596, 4.751, -4.484], [-4.557, 4.751, -4.484], [-9.115, 3.757, -4.196], [-6.076, 3.757, -4.196], [-3.038, 3.757, -4.196], [-9.115, 1.848, -3.866], [-6.076, 1.848, -3.866], [-3.038, 1.848, -3.866], [-1.519, 6.085, -3.178], [-7.596, 6.085, -3.178], [-4.557, 6.085, -3.178], [-7.596, 2.013, -2.462], [-4.557, 2.013, -2.462], [-1.519, 2.013, -2.462], [-7.596, 0.123, -1.775], [-4.557, 0.123, -1.775], [-1.519, 0.123, -1.775], [-9.115, 4.341, -1.445], [-6.076, 4.341, -1.445], [-3.038, 4.341, -1.445], [-7.596, 3.348, -1.156], [-4.557, 3.348, -1.156], [-1.519, 3.348, -1.156], [-9.115, 0.476, -0.616], [-6.076, 0.476, -0.616], [-3.038, 0.476, -0.616], [-7.596, 2.88, 0.616], [-4.557, 2.88, 0.616], [-1.519, 2.88, 0.616], [-9.115, 0.008, 1.156], [-6.076, 0.008, 1.156], [-3.038, 0.008, 1.156], [-9.115, 5.143, 1.445], [-6.076, 5.143, 1.445], [-3.038, 5.143, 1.445], [-9.115, 3.233, 1.775], [-6.076, 3.233, 1.775], [-3.038, 3.233, 1.775], [-9.115, 1.343, 2.462], [-6.076, 1.343, 2.462], [-3.038, 1.343, 2.462], [-7.596, 3.399, 3.178], [-4.557, 3.399, 3.178], [-1.519, 3.399, 3.178], [-7.596, 1.509, 3.866], [-4.557, 1.509, 3.866], [-1.519, 1.509, 3.866], [-9.115, 5.727, 4.196], [-6.076, 5.727, 4.196], [-3.038, 5.727, 4.196], [-7.596, 4.734, 4.484], [-4.557, 4.734, 4.484], [-1.519, 4.734, 4.484], [-9.114, 1.881, 5.03], [-6.076, 1.88, 5.03], [-3.038, 1.881, 5.03], [-7.596, 4.276, 6.27], [-4.557, 4.277, 6.27], [-1.52, 4.278, 6.271], [-9.113, 1.403, 6.789], [-6.074, 1.402, 6.79], [-3.037, 1.404, 6.79], [-1.518, 0.42, 7.116], [-4.556, 0.418, 7.116], [-7.594, 0.418, 7.115], [-9.115, 4.637, 7.415], [-6.076, 4.637, 7.415], [-3.039, 4.64, 7.417], [-6.075, 2.735, 8.103], [-3.037, 2.736, 8.106], [-9.114, 2.735, 8.103], [-7.594, 4.789, 8.839], [-1.523, 4.796, 8.845], [-4.559, 4.792, 8.844], [-1.522, 2.89, 9.486], [-4.559, 2.888, 9.491], [-7.597, 2.888, 9.489], [-1.517, 0.986, 9.889], [-4.552, 0.984, 9.893], [-7.589, 0.984, 9.891], [-7.59, 6.094, 10.18], [-1.516, 6.104, 10.186], [-4.553, 6.096, 10.189], [-9.123, 3.234, 10.656], [-3.039, 3.226, 10.664], [-6.08, 3.213, 10.661], [-9.11, 2.868, 12.678], [-3.022, 2.868, 12.687], [-6.062, 2.828, 12.687], [-7.572, 5.667, 12.85], [-4.52, 5.672, 12.856], [-1.465, 5.81, 12.89], [-7.422, 5.488, 15.863], [-9.05, 0.396, 15.831], [-6.596, 2.422, 15.897], [-9.776, 3.454, 15.962], [-4.464, 6.09, 15.815], [-3.646, 3.066, 16.186], [-0.06, 0.206, 18.92], [-6.618, 2.378, 18.863], [-4.249, 4.624, 18.861], [-9.581, 3.306, 18.95], [-7.208, 5.565, 18.941], [-3.136, 1.596, 18.88]]}, "structure_relaxed_in_r2scan": {"lattice_angstrom": [[-1.519, 6.128, 0.0], [-9.115, 0.0, 0.0], [-1.733, -1.011, 37.937]], "species": ["Sn", "Sn", "Sn", "Sn", "Sn", "Sn", "Sn", "Sn", "Sn", "Sn", "Sn", "Sn", "O", "O", "O", "Ga", "Ga", "Ga", "O", "O", "O", "Ga", "Ga", "Ga", "O", "O", "O", "O", "O", "O", "Ga", "Ga", "Ga", "O", "O", "O", "Ga", "Ga", "Ga", "O", "O", "O", "O", "O", "O", "Ga", "Ga", "Ga", "O", "O", "O", "Ga", "Ga", "Ga", "O", "O", "O", "O", "O", "O", "Ga", "Ga", "Ga", "O", "O", "O", "Ga", "Ga", "Ga", "O", "O", "O", "O", "O", "O", "Ga", "Ga", "Ga", "O", "O", "O", "Ga", "Ga", "Ga", "O", "O", "O", "O", "O", "O", "Ga", "Ga", "Ga", "O", "O", "O", "Ga", "Ga", "Ga", "O", "O", "O", "O", "O", "O", "Ga", "Ga", "Ga", "O", "O", "O", "Ga", "Ga", "Ga", "O", "O", "O", "O", "O", "O", "Ga", "Ga", "Ga", "O", "O", "O", "Ga", "Ga", "Ga", "O", "O", "O", "Sn", "Sn", "Sn", "Sn", "Sn", "Sn", "Sn", "Sn", "Sn", "Sn", "Sn", "Sn", "Sn", "Sn", "Sn", "Sn", "Sn", "Sn"], "cartesian_positions_angstrom": [[-7.394, 0.517, -15.911], [-7.632, 3.644, -15.892], [-2.835, 6.552, -15.921], [-4.35, 0.535, -15.901], [-4.594, 3.641, -15.896], [-1.54, 3.583, -15.914], [-1.517, 3.668, -12.892], [-7.586, 3.793, -12.879], [-4.539, 3.732, -12.878], [-4.573, 0.515, -12.689], [-7.617, 0.556, -12.684], [-1.516, 0.513, -12.691], [-7.579, 0.145, -10.644], [-4.54, 0.146, -10.642], [-1.502, 0.143, -10.642], [-7.578, 3.383, -10.189], [-1.501, 3.38, -10.19], [-4.54, 3.383, -10.187], [-3.021, 2.378, -9.845], [-6.059, 2.378, -9.85], [-9.095, 2.378, -9.85], [-6.061, 0.468, -9.489], [-3.022, 0.468, -9.489], [-9.1, 0.467, -9.489], [-1.504, 4.689, -8.829], [-7.582, 4.69, -8.828], [-4.544, 4.69, -8.826], [-4.547, 0.623, -8.088], [-1.508, 0.623, -8.088], [-7.585, 0.622, -8.089], [-9.107, 4.851, -7.424], [-6.068, 4.853, -7.424], [-3.03, 4.852, -7.424], [-3.032, 2.948, -7.083], [-6.07, 2.948, -7.085], [-9.108, 2.947, -7.085], [-7.589, 1.959, -6.793], [-4.551, 1.96, -6.792], [-1.513, 1.96, -6.792], [-1.513, 5.206, -6.261], [-7.59, 5.206, -6.26], [-4.551, 5.206, -6.26], [-7.594, 1.492, -5.02], [-4.556, 1.492, -5.019], [-1.518, 1.492, -5.019], [-1.519, 4.751, -4.484], [-7.596, 4.751, -4.484], [-4.557, 4.751, -4.484], [-9.115, 3.757, -4.196], [-6.076, 3.757, -4.196], [-3.038, 3.757, -4.196], [-9.115, 1.848, -3.866], [-6.076, 1.848, -3.866], [-3.038, 1.848, -3.866], [-1.519, 6.085, -3.178], [-7.596, 6.085, -3.178], [-4.557, 6.085, -3.178], [-7.596, 2.013, -2.462], [-4.557, 2.013, -2.462], [-1.519, 2.013, -2.462], [-7.596, 0.123, -1.775], [-4.557, 0.123, -1.775], [-1.519, 0.123, -1.775], [-9.115, 4.341, -1.445], [-6.076, 4.341, -1.445], [-3.038, 4.341, -1.445], [-7.596, 3.348, -1.156], [-4.557, 3.348, -1.156], [-1.519, 3.348, -1.156], [-9.115, 0.476, -0.616], [-6.076, 0.476, -0.616], [-3.038, 0.476, -0.616], [-7.596, 2.88, 0.616], [-4.557, 2.88, 0.616], [-1.519, 2.88, 0.616], [-9.115, 0.008, 1.156], [-6.076, 0.008, 1.156], [-3.038, 0.008, 1.156], [-9.115, 5.143, 1.445], [-6.076, 5.143, 1.445], [-3.038, 5.143, 1.445], [-9.115, 3.233, 1.775], [-6.076, 3.233, 1.775], [-3.038, 3.233, 1.775], [-9.115, 1.343, 2.462], [-6.076, 1.343, 2.462], [-3.038, 1.343, 2.462], [-7.596, 3.399, 3.178], [-4.557, 3.399, 3.178], [-1.519, 3.399, 3.178], [-7.596, 1.509, 3.866], [-4.557, 1.509, 3.866], [-1.519, 1.509, 3.866], [-9.115, 5.727, 4.196], [-6.076, 5.727, 4.196], [-3.038, 5.727, 4.196], [-7.596, 4.734, 4.484], [-4.557, 4.734, 4.484], [-1.519, 4.734, 4.484], [-9.116, 1.862, 5.02], [-6.077, 1.862, 5.02], [-3.039, 1.862, 5.02], [-7.6, 4.274, 6.258], [-4.562, 4.274, 6.259], [-1.524, 4.274, 6.259], [-9.12, 1.389, 6.791], [-6.082, 1.389, 6.792], [-3.044, 1.39, 6.792], [-1.525, 0.403, 7.085], [-4.563, 0.402, 7.084], [-7.601, 0.402, 7.084], [-9.12, 4.624, 7.423], [-6.083, 4.624, 7.423], [-3.044, 4.626, 7.423], [-6.085, 2.725, 8.087], [-3.047, 2.727, 8.088], [-9.125, 2.725, 8.088], [-7.606, 4.785, 8.824], [-1.531, 4.786, 8.827], [-4.567, 4.785, 8.826], [-1.532, 2.879, 9.486], [-4.57, 2.878, 9.487], [-7.609, 2.878, 9.487], [-1.534, 0.968, 9.851], [-4.571, 0.967, 9.851], [-7.609, 0.967, 9.849], [-7.609, 6.089, 10.188], [-1.533, 6.091, 10.19], [-4.571, 6.09, 10.189], [-9.129, 3.201, 10.639], [-3.052, 3.198, 10.642], [-6.09, 3.199, 10.639], [-9.115, 2.817, 12.685], [-3.009, 2.779, 12.68], [-6.051, 2.816, 12.684], [-7.603, 5.717, 12.877], [-4.562, 5.672, 12.88], [-1.517, 5.791, 12.891], [-7.543, 5.759, 15.895], [-9.078, -0.308, 15.913], [-6.277, 2.736, 15.893], [-9.308, 2.847, 15.908], [-4.507, 5.797, 15.901], [-3.233, 2.794, 15.908], [0.03, -0.164, 19.052], [-6.321, 2.675, 18.873], [-4.495, 5.42, 19.031], [-9.393, 2.931, 18.898], [-7.572, 5.662, 19.054], [-3.287, 2.394, 18.876]]}}, {"contact_face": "(211)", "contact_strains_percent": [3.5, -0.7], "area_angstrom2": 55.9, "formula": "Ga48O72Sn26", "electron_barrier_eV": 1.15, "hole_barrier_eV": 3.03, "interface_energy_J_per_m2": 1.1, "k_mesh": [4, 4, 1], "largest_force_eV_per_angstrom": 0.107, "relaxation_settled": true, "thickest_mixed_layer_angstrom": 0.0, "contact_atoms": 26, "contact_atoms_over_3.6_angstrom_from_the_semiconductors": 16, "structure_from_the_learned_potential": {"lattice_angstrom": [[1.519, 6.128, 0.0], [-9.115, 0.0, 0.0], [-0.185, -2.314, 36.247]], "species": ["Sn", "Sn", "Sn", "Sn", "Sn", "Sn", "Sn", "Sn", "O", "O", "O", "Ga", "Ga", "Ga", "O", "O", "O", "Ga", "Ga", "Ga", "O", "O", "O", "O", "O", "O", "Ga", "Ga", "Ga", "O", "O", "O", "Ga", "Ga", "Ga", "O", "O", "O", "O", "O", "O", "Ga", "Ga", "Ga", "O", "O", "O", "Ga", "Ga", "Ga", "O", "O", "O", "O", "O", "O", "Ga", "Ga", "Ga", "O", "O", "O", "Ga", "Ga", "Ga", "O", "O", "O", "O", "O", "O", "Ga", "Ga", "Ga", "O", "O", "O", "Ga", "Ga", "Ga", "O", "O", "O", "O", "O", "O", "Ga", "Ga", "Ga", "O", "O", "O", "Ga", "Ga", "Ga", "O", "O", "O", "O", "O", "O", "Ga", "Ga", "Ga", "O", "O", "O", "Ga", "Ga", "Ga", "O", "O", "O", "O", "O", "O", "Ga", "Ga", "Ga", "O", "O", "O", "Ga", "Ga", "Ga", "O", "O", "O", "Sn", "Sn", "Sn", "Sn", "Sn", "Sn", "Sn", "Sn", "Sn", "Sn", "Sn", "Sn", "Sn", "Sn", "Sn", "Sn", "Sn", "Sn"], "cartesian_positions_angstrom": [[-7.743, 2.53, -15.348], [-2.923, 3.007, -15.221], [-4.656, 3.683, -12.913], [-1.442, 3.971, -12.828], [-7.608, 3.959, -12.818], [-4.582, 0.477, -12.696], [-1.511, 0.703, -12.674], [-7.594, 0.488, -12.681], [-1.518, 0.133, -10.675], [-4.564, 0.147, -10.664], [-7.598, 0.123, -10.66], [-4.547, 3.382, -10.198], [-1.523, 3.403, -10.188], [-7.598, 3.371, -10.163], [-0.009, 2.367, -9.902], [-6.073, 2.37, -9.9], [-3.031, 2.369, -9.894], [-3.038, 0.467, -9.495], [-0.008, 0.464, -9.489], [-6.076, 0.465, -9.486], [-4.557, 4.688, -8.85], [-1.52, 4.698, -8.837], [-7.6, 4.691, -8.841], [-4.559, 0.622, -8.106], [-1.518, 0.621, -8.105], [-7.597, 0.621, -8.108], [-3.039, 4.847, -7.417], [-6.078, 4.845, -7.417], [-0.002, 4.848, -7.411], [0.0, 2.938, -7.122], [-6.078, 2.936, -7.122], [-3.039, 2.938, -7.119], [-4.558, 1.954, -6.792], [-1.52, 1.955, -6.792], [-7.597, 1.952, -6.79], [-1.52, 5.209, -6.269], [-7.595, 5.208, -6.27], [-4.559, 5.206, -6.272], [-4.558, 1.479, -5.03], [-1.519, 1.479, -5.031], [-7.596, 1.478, -5.03], [-1.519, 4.751, -4.484], [-7.596, 4.751, -4.484], [-4.557, 4.751, -4.484], [-3.038, 3.757, -4.196], [0.0, 3.757, -4.196], [-6.076, 3.757, -4.196], [-3.038, 1.848, -3.866], [0.0, 1.848, -3.866], [-6.076, 1.848, -3.866], [-1.519, 6.085, -3.178], [-7.596, 6.085, -3.178], [-4.557, 6.085, -3.178], [-4.557, 2.013, -2.462], [-1.519, 2.013, -2.462], [-7.596, 2.013, -2.462], [-4.557, 0.123, -1.775], [-1.519, 0.123, -1.775], [-7.596, 0.123, -1.775], [-3.038, 4.341, -1.445], [0.0, 4.341, -1.445], [-6.076, 4.341, -1.445], [-4.557, 3.348, -1.156], [-1.519, 3.348, -1.156], [-7.596, 3.348, -1.156], [-3.038, 0.476, -0.616], [0.0, 0.476, -0.616], [-6.076, 0.476, -0.616], [-4.557, 2.88, 0.616], [-1.519, 2.88, 0.616], [-7.596, 2.88, 0.616], [-3.038, 0.008, 1.156], [0.0, 0.008, 1.156], [-6.076, 0.008, 1.156], [-3.038, 5.143, 1.445], [0.0, 5.143, 1.445], [-6.076, 5.143, 1.445], [-3.038, 3.233, 1.775], [0.0, 3.233, 1.775], [-6.076, 3.233, 1.775], [-3.038, 1.343, 2.462], [0.0, 1.343, 2.462], [-6.076, 1.343, 2.462], [-4.557, 3.399, 3.178], [-1.519, 3.399, 3.178], [-7.596, 3.399, 3.178], [-4.557, 1.509, 3.866], [-1.519, 1.509, 3.866], [-7.596, 1.509, 3.866], [-3.038, 5.727, 4.196], [0.0, 5.727, 4.196], [-6.076, 5.727, 4.196], [-4.557, 4.734, 4.484], [-1.519, 4.734, 4.484], [-7.596, 4.734, 4.484], [-3.043, 1.881, 5.033], [0.004, 1.88, 5.033], [-6.074, 1.87, 5.039], [-4.565, 4.292, 6.278], [-1.522, 4.261, 6.263], [-7.584, 4.264, 6.263], [-6.076, 1.402, 6.802], [-3.036, 1.41, 6.798], [0.002, 1.409, 6.797], [-1.518, 0.408, 7.07], [-4.554, 0.424, 7.154], [-7.597, 0.424, 7.149], [-3.038, 4.636, 7.406], [0.008, 4.63, 7.392], [-6.084, 4.635, 7.427], [-3.067, 2.75, 8.108], [0.022, 2.745, 8.108], [-6.073, 2.722, 8.136], [-1.524, 4.802, 8.811], [-7.592, 4.794, 8.823], [-4.561, 4.792, 8.865], [-4.549, 2.894, 9.505], [-1.511, 2.942, 9.501], [-7.608, 2.891, 9.523], [-1.528, 1.065, 9.724], [-4.55, 0.977, 10.003], [-7.615, 0.974, 9.975], [1.461, 6.141, 10.141], [-1.473, 6.132, 10.136], [-4.569, 6.084, 10.193], [-6.077, 3.216, 10.691], [-3.022, 3.236, 10.705], [-0.005, 3.176, 10.72], [-0.033, 4.809, 11.991], [-3.047, 2.468, 12.632], [-5.987, 2.587, 12.645], [-4.666, 5.639, 12.873], [-2.117, 4.903, 14.17], [-7.21, 4.83, 14.164], [-1.332, 1.112, 15.008], [-5.896, 0.982, 15.56], [-3.53, 2.783, 16.319], [-8.12, 2.821, 16.302], [-5.578, 4.85, 17.173], [-1.021, 4.961, 17.104], [-4.72, 0.511, 18.383], [-0.268, 0.499, 18.175], [-6.834, 2.568, 19.144], [-2.085, 2.747, 19.078], [-4.455, 4.355, 20.029], [0.212, 4.517, 20.299]]}, "structure_relaxed_in_r2scan": {"lattice_angstrom": [[1.519, 6.128, 0.0], [-9.115, 0.0, 0.0], [-0.123, -2.305, 36.426]], "species": ["Sn", "Sn", "Sn", "Sn", "Sn", "Sn", "Sn", "Sn", "O", "O", "O", "Ga", "Ga", "Ga", "O", "O", "O", "Ga", "Ga", "Ga", "O", "O", "O", "O", "O", "O", "Ga", "Ga", "Ga", "O", "O", "O", "Ga", "Ga", "Ga", "O", "O", "O", "O", "O", "O", "Ga", "Ga", "Ga", "O", "O", "O", "Ga", "Ga", "Ga", "O", "O", "O", "O", "O", "O", "Ga", "Ga", "Ga", "O", "O", "O", "Ga", "Ga", "Ga", "O", "O", "O", "O", "O", "O", "Ga", "Ga", "Ga", "O", "O", "O", "Ga", "Ga", "Ga", "O", "O", "O", "O", "O", "O", "Ga", "Ga", "Ga", "O", "O", "O", "Ga", "Ga", "Ga", "O", "O", "O", "O", "O", "O", "Ga", "Ga", "Ga", "O", "O", "O", "Ga", "Ga", "Ga", "O", "O", "O", "O", "O", "O", "Ga", "Ga", "Ga", "O", "O", "O", "Ga", "Ga", "Ga", "O", "O", "O", "Sn", "Sn", "Sn", "Sn", "Sn", "Sn", "Sn", "Sn", "Sn", "Sn", "Sn", "Sn", "Sn", "Sn", "Sn", "Sn", "Sn", "Sn"], "cartesian_positions_angstrom": [[-7.644, 2.705, -15.534], [-2.858, 3.053, -15.301], [-4.651, 3.525, -12.935], [-1.527, 3.999, -12.844], [-7.591, 3.873, -12.859], [-4.617, 0.477, -12.699], [-1.441, 0.622, -12.675], [-7.619, 0.572, -12.664], [-1.517, 0.14, -10.65], [-4.567, 0.163, -10.654], [-7.601, 0.144, -10.639], [-4.546, 3.384, -10.207], [-1.524, 3.413, -10.2], [-7.597, 3.384, -10.182], [-0.011, 2.382, -9.868], [-6.075, 2.379, -9.855], [-3.026, 2.379, -9.848], [-3.04, 0.477, -9.491], [-0.006, 0.476, -9.477], [-6.078, 0.473, -9.483], [-4.556, 4.693, -8.833], [-1.521, 4.705, -8.82], [-7.598, 4.694, -8.82], [-4.559, 0.629, -8.092], [-1.517, 0.628, -8.089], [-7.597, 0.628, -8.089], [-3.039, 4.857, -7.426], [-6.077, 4.854, -7.425], [-0.001, 4.858, -7.42], [0.0, 2.951, -7.089], [-6.077, 2.95, -7.086], [-3.039, 2.952, -7.084], [-4.557, 1.964, -6.794], [-1.52, 1.966, -6.794], [-7.596, 1.964, -6.791], [-1.52, 5.212, -6.258], [-7.595, 5.21, -6.258], [-4.558, 5.209, -6.261], [-4.558, 1.494, -5.02], [-1.519, 1.495, -5.02], [-7.596, 1.494, -5.019], [-1.519, 4.751, -4.484], [-7.596, 4.751, -4.484], [-4.557, 4.751, -4.484], [-3.038, 3.757, -4.196], [0.0, 3.757, -4.196], [-6.076, 3.757, -4.196], [-3.038, 1.848, -3.866], [0.0, 1.848, -3.866], [-6.076, 1.848, -3.866], [-1.519, 6.085, -3.178], [-7.596, 6.085, -3.178], [-4.557, 6.085, -3.178], [-4.557, 2.013, -2.462], [-1.519, 2.013, -2.462], [-7.596, 2.013, -2.462], [-4.557, 0.123, -1.775], [-1.519, 0.123, -1.775], [-7.596, 0.123, -1.775], [-3.038, 4.341, -1.445], [0.0, 4.341, -1.445], [-6.076, 4.341, -1.445], [-4.557, 3.348, -1.156], [-1.519, 3.348, -1.156], [-7.596, 3.348, -1.156], [-3.038, 0.476, -0.616], [0.0, 0.476, -0.616], [-6.076, 0.476, -0.616], [-4.557, 2.88, 0.616], [-1.519, 2.88, 0.616], [-7.596, 2.88, 0.616], [-3.038, 0.008, 1.156], [0.0, 0.008, 1.156], [-6.076, 0.008, 1.156], [-3.038, 5.143, 1.445], [0.0, 5.143, 1.445], [-6.076, 5.143, 1.445], [-3.038, 3.233, 1.775], [0.0, 3.233, 1.775], [-6.076, 3.233, 1.775], [-3.038, 1.343, 2.462], [0.0, 1.343, 2.462], [-6.076, 1.343, 2.462], [-4.557, 3.399, 3.178], [-1.519, 3.399, 3.178], [-7.596, 3.399, 3.178], [-4.557, 1.509, 3.866], [-1.519, 1.509, 3.866], [-7.596, 1.509, 3.866], [-3.038, 5.727, 4.196], [0.0, 5.727, 4.196], [-6.076, 5.727, 4.196], [-4.557, 4.734, 4.484], [-1.519, 4.734, 4.484], [-7.596, 4.734, 4.484], [-3.044, 1.861, 5.021], [0.0, 1.859, 5.022], [-6.077, 1.853, 5.025], [-4.575, 4.276, 6.259], [-1.529, 4.251, 6.249], [-7.598, 4.257, 6.25], [-6.088, 1.383, 6.799], [-3.048, 1.392, 6.796], [-0.01, 1.391, 6.798], [-1.53, 0.394, 7.054], [-4.566, 0.402, 7.111], [-7.609, 0.403, 7.108], [-3.053, 4.615, 7.41], [-0.005, 4.615, 7.406], [-6.096, 4.618, 7.433], [-3.084, 2.73, 8.094], [0.002, 2.726, 8.1], [-6.092, 2.707, 8.11], [-1.546, 4.784, 8.784], [-7.615, 4.784, 8.803], [-4.583, 4.779, 8.828], [-4.588, 2.875, 9.494], [-1.537, 2.919, 9.505], [-7.637, 2.875, 9.517], [-1.552, 1.047, 9.745], [-4.582, 0.959, 9.96], [-7.64, 0.955, 9.943], [1.444, 6.116, 10.167], [-1.513, 6.108, 10.142], [-4.594, 6.041, 10.218], [-6.118, 3.199, 10.661], [-3.062, 3.227, 10.677], [-0.033, 3.179, 10.712], [-0.092, 4.822, 11.991], [-3.233, 2.618, 12.647], [-6.165, 2.547, 12.645], [-4.709, 5.56, 12.858], [-2.084, 4.897, 14.338], [-7.237, 4.87, 14.187], [-1.404, 1.362, 14.792], [-5.646, 1.006, 15.53], [-3.33, 2.762, 16.648], [-8.129, 2.707, 16.392], [-5.411, 4.88, 17.089], [-0.792, 4.974, 17.296], [-4.642, 0.483, 18.382], [-0.146, 0.537, 18.228], [-6.631, 2.662, 19.252], [-1.848, 2.847, 19.352], [-4.347, 4.394, 20.073], [0.379, 4.577, 20.412]]}}], "notes_on_the_results": {"notes": ["in cell 3 the thin contact has sheared, changed its structure or lost its order, as most atoms in its middle have left its crystal's sites, and the interface energy includes what that gained", "the valence edge is the highest level on the k-mesh, without spin–orbit coupling, so the gap and the hole barrier may be a little over this method's converged values"]}, "run_times": ["structure search with the learned potential PET-MAD, 7 runs (144 to 200 atoms): 545 to 1,152 s each on 16 vCPUs (AMD EPYC).", "r²SCAN relaxation, 4 runs (146 to 200 atoms): 230 to 512 s each on 16 vCPUs (AMD EPYC).", "r²SCAN single point (200 atoms): 653 s on 16 vCPUs (AMD EPYC).", "r²SCAN single point, 3 runs (146 to 200 atoms): 157 to 400 s each on 16 vCPUs (AMD EPYC, Intel Xeon)."]}